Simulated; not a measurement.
{"formula": "RbNdS2", "space_group": "R-3m", "property": "electronic permittivity and Born charges", "method": {"name": "HSE06 perturbation theory, with the ions held, on the structure from r²SCAN+rVV10", "program": "our DFT code", "known_error": "In our tests of HSE06 on 19 crystals without moments, the electronic permittivity was typically 2% from the measured one, and at worst 35% too low, but no tested crystal had 4f in the core."}, "notes": ["The indices and the reflectance, at normal incidence, hold well below the gap and above the vibrations, and the polarisability is by Clausius and Mossotti's relation. A single permittivity is a mean over directions, and the single index and the reflectance follow from the mean electronic permittivity. The principal indices are listed lowest first, and the birefringence is their spread.", "Tensors have x along a and y in the plane of a and b, and a Born tensor is that of the atom at its site's listed position, with a row for each direction of the field.", "The structure's stability wasn't tested in HSE06.", "The remaining notes are on the crystal's structure and ground state.", "Nd is calculated as trivalent, with its 4f electrons held in the core, so their moment and levels are left out. Its PAW file is pslibrary's, regenerated with an added f projector that was set by agreement with VASP.", "The gap in r²SCAN+rVV10 is usually too narrow, but the 4f levels that are left out, above all Pr's and Tb's, can really lie inside a wide gap, and make the real one narrower still."], "caution": "Some of these results are doubtful; see the notes after them.", "values": {"electronic_permittivity": 4.38, "refractive_index": 2.09, "principal_refractive_indices": [1.941, 2.163, 2.163], "birefringence": 0.222, "reflectance_below_the_gap": 0.125, "electronic_polarisability_Å3_per_formula_unit": 14.7, "electronic_permittivity_tensor": [[4.68, 0, 0], [0, 4.68, 0], [0, 0, 3.77]], "born_charges_e": [{"site": "Rb", "mean": 1.29, "tensor": [[1.04, 0, 0], [0, 1.04, 0], [0, 0, 1.78]]}, {"site": "Nd", "mean": 3.62, "tensor": [[4.4, 0, 0], [0, 4.4, 0], [0, 0, 2.05]]}, {"site": "S", "mean": -2.45, "tensor": [[-2.72, 0, 0], [0, -2.72, 0], [0, 0, -1.92]]}]}, "structure": {"cell": {"a": 4.193, "c": 22.887}, "sites": [["Rb", "3a", 0, 0, 0], ["Nd", "3b", 0, 0, 0.5], ["S", "6c", 0, 0, 0.2334]], "relaxed_in": "r²SCAN+rVV10", "starting_structure": "a measured one from the Crystallography Open Database"}, "ground_state": {"method": "r²SCAN+rVV10", "program": "our DFT code", "energy_above_hull_meV_per_atom": 0, "magnetic_order_without_4f_moments": "none"}, "notes_on_the_results": {"notes": ["The field's k-mesh was a little too coarse. So HSE06's response is corrected by two thirds of the change that r²SCAN shows from that mesh to a converged one, since HSE06's electronic permittivity changed by about that share in our tests. Uncorrected, the mean electronic permittivity is 4.31."]}, "run_times": {"this_property": ["Our DFT code, HSE06 single point (4 atoms, 49 k-points): 18 s on 16 vCPUs (AMD EPYC).", "Our DFT code, HSE06 DFPT permittivity and Born charges with their ground state (4 atoms, 49 k-points): 5.3 min on 16 vCPUs (AMD EPYC).", "Our DFT code, r²SCAN DFPT permittivity and Born charges with their ground state, 2 runs (4 atoms): 17 s (49 k-points) and 1.9 min (196 k-points, 256-point k-mesh for the field's response in a reduced basis, 672-point k-mesh for the sum of the electric susceptibility) on 4 vCPUs (AMD EPYC).", "Together these used 98 vCPU-minutes."]}}